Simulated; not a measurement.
{"material": "amorphous BaSiO₃ on SiGe", "family": "amorphous insulators on silicon, germanium and other cubic channels", "design": {"channel": "SiGe", "host": "Ba", "guest": "Si", "share": 0.5, "nitrogen": 0}, "what": "one cell of amorphous BaSiO₃", "formula": "Ba21O63Si21", "method": "Quenched from the melt with the learned potential PET-MAD, which also gave the vibrations, and relaxed with its cell in r²SCAN (our DFT code). The gap with vibrations is from one snapshot, so its difference from the gap at rest is noisy. A gap is at Γ. It passes over one filled level for every 20 anions, and up to as many empty ones that are spread over fewer than ten atoms. The optical permittivity is from r²SCAN in VASP.", "check_against_measurements": {"summary": "This method failed its check, against internal photoemission from one group on 12 channels and photoemission from seven groups on silicon. Between channels, a change in the insulator's conduction edge over the channel's valence edge was 0.68 eV off (root mean square), where 0.5 was allowed and predicting no change gives 0.70. A change of insulator was 0.69 eV off for electrons, against 0.64, and 0.87 for holes, against 0.92. Without silica, both were about twice as far off as predicting no change. Against internal photoemission, the conduction edges of insulators other than silica lay 0.5 eV too low on silicon, on average, and 0.5 eV too high on germanium. Barriers for holes were 0.7 eV too high on average, and Al₂O₃'s and HfO₂'s on silicon 0.9 to 2.3 eV too high. Nine of the alloy channels weren't compared, SiGe among them. The channel's gap, which the barrier for electrons subtracts, is unchecked, as are the density, the permittivity and the bonds.", "properties": {}}, "caveats": ["By our own rule, a cell is partly crystallised if its cations' strongest Bragg peak is over half a perfect crystal's. Glassy ones have 0.15 to 0.4 of it, and some lie between.", "The hybrid's gaps of these glasses can miss those of real films by about 2 eV either way. Silica's is 9.9 eV against a measured 8.9 (Afanas'ev and Stesmans, 2000)."], "quench_ps": 13.8, "partly_crystallised": false, "density_g_cm3": 3.925, "optical_permittivity_zz": 2.666, "gap_ev": {"r2scan": 3.826, "hse06": 4.757, "dielectric_dependent_pbe0": 6.577, "dielectric_dependent_pbe0_with_vibrations": 6.398}, "cations": {"Ba": {"anions_around": 6.19, "median_bond_angstrom": 2.732}, "Si": {"anions_around": 4.0, "median_bond_angstrom": 1.629}}, "largest_force_left_ev_angstrom": 0.05, "structure_from_learned_potential": {"lattice_angstrom": [[12.419, 0.0, 0.0], [0.0, 12.419, 0.0], [0.0, 0.0, 12.419]], "sites_fractional": [["Ba", 0.2143, 0.5383, 0.7323], ["O", 0.8562, 0.8081, 0.0882], ["O", 0.5305, 0.5115, 0.1909], ["Ba", 0.8289, 0.5337, 0.5603], ["Si", 0.5343, 0.1782, 0.0659], ["O", 0.2649, 0.3175, 0.0277], ["O", 0.6901, 0.6513, 0.3988], ["Si", 0.7994, 0.0242, 0.8364], ["O", 0.0224, 0.8467, 0.2857], ["O", 0.6512, 0.6755, 0.1341], ["O", 0.7076, 0.3446, 0.8845], ["O", 0.952, 0.5184, 0.3912], ["O", 0.2109, 0.9018, 0.1976], ["O", 0.7393, 0.0943, 0.4932], ["Si", 0.427, 0.2061, 0.5199], ["Ba", 0.8682, 0.1245, 0.1388], ["Si", 0.9482, 0.7159, 0.076], ["O", 0.4221, 0.8297, 0.7809], ["Ba", 0.3842, 0.3648, 0.192], ["Si", 0.5981, 0.398, 0.5027], ["O", 0.68, 0.4897, 0.0351], ["Ba", 0.4703, 0.0252, 0.7588], ["Ba", 0.3979, 0.9037, 0.07], ["Si", 0.6366, 0.0291, 0.0003], ["O", 0.2141, 0.2426, 0.2503], ["O", 0.5137, 0.6778, 0.524], ["O", 0.6992, 0.0479, 0.7571], ["Si", 0.1991, 0.2418, 0.5815], ["O", 0.5088, 0.5956, 0.9894], ["O", 0.178, 0.2195, 0.4527], ["O", 0.2287, 0.8524, 0.4088], ["O", 0.5973, 0.9096, 0.9902], ["Ba", 0.5634, 0.0313, 0.3691], ["Ba", 0.7726, 0.5049, 0.2631], ["O", 0.3282, 0.2542, 0.5964], ["Si", 0.0034, 0.1713, 0.8552], ["O", 0.9218, 0.3209, 0.5901], ["O", 0.4032, 0.5409, 0.6446], ["O", 0.1365, 0.1424, 0.6335], ["Si", 0.01, 0.3593, 0.6764], ["Ba", 0.4781, 0.6888, 0.2979], ["O", 0.3436, 0.4238, 0.8539], ["Ba", 0.9538, 0.4494, 0.9412], ["Ba", 0.0663, 0.9845, 0.4619], ["Si", 0.312, 0.7891, 0.8376], ["Si", 0.257, 0.1804, 0.3518], ["O", 0.6231, 0.8447, 0.4602], ["Ba", 0.5297, 0.4696, 0.7983], ["O", 0.8926, 0.1146, 0.81], ["O", 0.1481, 0.4691, 0.921], ["Si", 0.2773, 0.9213, 0.312], ["Si", 0.0765, 0.887, 0.1746], ["Ba", 0.9929, 0.3213, 0.3948], ["Ba", 0.7271, 0.7537, 0.9442], ["O", 0.0132, 0.2809, 0.7825], ["O", 0.6994, 0.3885, 0.4239], ["O", 0.5006, 0.4769, 0.4588], ["O", 0.7963, 0.325, 0.0896], ["O", 0.8747, 0.9393, 0.4475], ["O", 0.4033, 0.9066, 0.2874], ["O", 0.4593, 0.0867, 0.5516], ["O", 0.7598, 0.0499, 0.9618], ["O", 0.0389, 0.999, 0.124], ["O", 0.627, 0.093, 0.1178], ["O", 0.5345, 0.2798, 0.5218], ["O", 0.2617, 0.8737, 0.9232], ["O", 0.2497, 0.0503, 0.3431], ["O", 0.7558, 0.0178, 0.2919], ["Si", 0.1525, 0.0375, 0.7152], ["O", 0.9417, 0.6246, 0.1693], ["O", 0.9189, 0.1336, 0.366], ["Si", 0.2645, 0.4249, 0.9571], ["Si", 0.8219, 0.0519, 0.4004], ["O", 0.3791, 0.708, 0.1158], ["O", 0.0668, 0.7835, 0.0888], ["Si", 0.5905, 0.5691, 0.0927], ["O", 0.0027, 0.2029, 0.9786], ["O", 0.4232, 0.1635, 0.1249], ["O", 0.5802, 0.3001, 0.0576], ["O", 0.3319, 0.6113, 0.4494], ["O", 0.072, 0.9463, 0.6728], ["O", 0.8427, 0.9034, 0.8265], ["O", 0.6422, 0.4272, 0.6222], ["Ba", 0.8018, 0.8103, 0.2848], ["Ba", 0.092, 0.646, 0.3143], ["O", 0.3173, 0.5159, 0.0466], ["O", 0.2229, 0.7509, 0.7484], ["Si", 0.3804, 0.627, 0.0167], ["O", 0.3362, 0.6733, 0.9033], ["Ba", 0.3354, 0.8139, 0.5832], ["O", 0.1054, 0.0876, 0.8327], ["Ba", 0.7719, 0.9048, 0.6148], ["Ba", 0.741, 0.2318, 0.654], ["Si", 0.4304, 0.5704, 0.5231], ["Ba", 0.0538, 0.8374, 0.864], ["O", 0.5442, 0.1136, 0.947], ["O", 0.1334, 0.3499, 0.6165], ["O", 0.3797, 0.2124, 0.3934], ["O", 0.9409, 0.668, 0.9542], ["Ba", 0.1922, 0.137, 0.0599], ["O", 0.9932, 0.4807, 0.7145], ["O", 0.2763, 0.0087, 0.7151], ["Si", 0.6391, 0.7196, 0.4988], ["Si", 0.6979, 0.3574, 0.012], ["O", 0.715, 0.7085, 0.604]]}, "structure_after_r2scan": {"lattice_angstrom": [[12.18, -0.154, -0.067], [-0.154, 12.517, -0.175], [-0.067, -0.175, 12.44]], "sites_fractional": [["Ba", 0.208, 0.5406, 0.7436], ["O", 0.8627, 0.8004, 0.0841], ["O", 0.5327, 0.5145, 0.1865], ["Ba", 0.835, 0.5384, 0.5605], ["Si", 0.5293, 0.1766, 0.0695], ["O", 0.2701, 0.3179, 0.0291], ["O", 0.697, 0.6534, 0.3978], ["Si", 0.7919, 0.0265, 0.8402], ["O", 0.0211, 0.8449, 0.2786], ["O", 0.6618, 0.6728, 0.1324], ["O", 0.7005, 0.3376, 0.8776], ["O", 0.9561, 0.5213, 0.3868], ["O", 0.213, 0.9039, 0.1976], ["O", 0.7482, 0.0967, 0.4943], ["Si", 0.4306, 0.2082, 0.5255], ["Ba", 0.8742, 0.1306, 0.1413], ["Si", 0.9524, 0.7082, 0.0674], ["O", 0.4209, 0.8277, 0.7819], ["Ba", 0.3859, 0.367, 0.197], ["Si", 0.6015, 0.4013, 0.5047], ["O", 0.6741, 0.4872, 0.0241], ["Ba", 0.46, 0.0258, 0.7593], ["Ba", 0.4003, 0.9059, 0.0749], ["Si", 0.6368, 0.0291, 0.0112], ["O", 0.2162, 0.236, 0.2528], ["O", 0.5189, 0.674, 0.5215], ["O", 0.6893, 0.0436, 0.7604], ["Si", 0.1986, 0.2399, 0.5833], ["O", 0.5084, 0.6029, 0.9884], ["O", 0.179, 0.2148, 0.4542], ["O", 0.231, 0.8493, 0.4061], ["O", 0.6068, 0.9068, 0.0125], ["Ba", 0.5657, 0.03, 0.3776], ["Ba", 0.7744, 0.5052, 0.2594], ["O", 0.3302, 0.2548, 0.6017], ["Si", 0.002, 0.1719, 0.855], ["O", 0.9161, 0.3182, 0.5922], ["O", 0.394, 0.55, 0.6387], ["O", 0.1345, 0.141, 0.6336], ["Si", 0.0078, 0.356, 0.6792], ["Ba", 0.483, 0.6933, 0.2983], ["O", 0.3446, 0.4255, 0.8561], ["Ba", 0.9482, 0.4497, 0.9451], ["Ba", 0.0708, 0.9847, 0.4568], ["Si", 0.3085, 0.7911, 0.8405], ["Si", 0.2605, 0.1778, 0.3542], ["O", 0.6262, 0.8436, 0.4605], ["Ba", 0.528, 0.4797, 0.7929], ["O", 0.8865, 0.1162, 0.8095], ["O", 0.1462, 0.4627, 0.9261], ["Si", 0.2813, 0.9199, 0.3129], ["Si", 0.0774, 0.8833, 0.169], ["Ba", 0.9928, 0.3235, 0.4016], ["Ba", 0.7264, 0.7534, 0.9407], ["O", 0.0129, 0.2796, 0.7837], ["O", 0.7005, 0.3927, 0.4221], ["O", 0.4975, 0.4701, 0.4604], ["O", 0.7935, 0.3286, 0.083], ["O", 0.8764, 0.9409, 0.4391], ["O", 0.4089, 0.9045, 0.2891], ["O", 0.4618, 0.0911, 0.558], ["O", 0.7574, 0.0585, 0.9654], ["O", 0.0393, 0.9903, 0.1132], ["O", 0.6278, 0.1024, 0.124], ["O", 0.5414, 0.2823, 0.5311], ["O", 0.2637, 0.8815, 0.9238], ["O", 0.2576, 0.048, 0.3473], ["O", 0.755, 0.0207, 0.289], ["Si", 0.1395, 0.0342, 0.7094], ["O", 0.9465, 0.6128, 0.1528], ["O", 0.9272, 0.1332, 0.3625], ["Si", 0.2659, 0.4236, 0.96], ["Si", 0.8261, 0.0535, 0.3976], ["O", 0.3794, 0.7124, 0.1191], ["O", 0.0741, 0.7762, 0.0853], ["Si", 0.5925, 0.57, 0.0883], ["O", 0.0045, 0.2021, 0.9794], ["O", 0.4177, 0.1622, 0.13], ["O", 0.5737, 0.2978, 0.0525], ["O", 0.3349, 0.6072, 0.4363], ["O", 0.0453, 0.9509, 0.6675], ["O", 0.8365, 0.9075, 0.8343], ["O", 0.6483, 0.4392, 0.6225], ["Ba", 0.7977, 0.8137, 0.277], ["Ba", 0.096, 0.6472, 0.3042], ["O", 0.3172, 0.519, 0.049], ["O", 0.2139, 0.7512, 0.7532], ["Si", 0.3784, 0.6311, 0.0188], ["O", 0.3307, 0.6784, 0.9078], ["Ba", 0.3303, 0.7998, 0.5852], ["O", 0.1024, 0.0872, 0.8296], ["Ba", 0.7898, 0.911, 0.6159], ["Ba", 0.7336, 0.232, 0.6626], ["Si", 0.4296, 0.5688, 0.5176], ["Ba", 0.0489, 0.8487, 0.8712], ["O", 0.5352, 0.0999, 0.9554], ["O", 0.132, 0.3467, 0.6177], ["O", 0.3848, 0.214, 0.3986], ["O", 0.9416, 0.6661, 0.9427], ["Ba", 0.1955, 0.1352, 0.0577], ["O", 0.9928, 0.477, 0.7185], ["O", 0.2611, 0.9928, 0.7038], ["Si", 0.6459, 0.7215, 0.4985], ["Si", 0.692, 0.3551, 0.0051], ["O", 0.7244, 0.7148, 0.6036]]}, "run_times": ["r²SCAN and HSE06 on the channel's crystal in our DFT code (8 atoms): 40 s on 16 vCPUs (AMD EPYC).", "melt, quench and vibrations of the glass with PET-MAD, 6 runs (105 atoms): 1,019 to 1,570 s each on 4 vCPUs (AMD EPYC, Intel Xeon).", "r²SCAN relaxation of the glass in our DFT code, 6 runs (105 atoms): 133 to 418 s each on 16 vCPUs (AMD EPYC).", "levels of the glass in our DFT code, once with HSE06 and twice with dielectric-dependent PBE0, 6 runs (105 atoms): 228 to 705 s each on 16 vCPUs (AMD EPYC, Intel Xeon).", "melt and quench of the insulator on the channel with PET-MAD, 10 runs (224 atoms): 584 to 1,225 s each on 16 vCPUs (AMD EPYC, Intel Xeon).", "r²SCAN relaxation of the stack in our DFT code, 10 runs (224 atoms): 192 to 566 s each on 16 vCPUs (Intel Xeon)."]}